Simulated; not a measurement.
{"formula": "Ba2Ce2O5", "space_group": "C2/m", "property": "band gap", "method": {"name": "HSE06, without phonons or spin–orbit coupling", "program": "dft", "known_error": "We have no test on such magnets, and in our tests on 44 magnetic insulators of 3d metals HSE06 missed the measured gap by 0.7 eV on average."}, "notes": ["Whether the gap is direct is judged in the zone of the magnetic cell, which is twice as large as the crystal's primitive cell and folds its bands.", "The remaining notes are on the crystal's structure and ground state.", "r²SCAN+U can choose the wrong magnetic order, or give one to a crystal that really has none."], "caution": "The crystal's structure or ground state is in some doubt; see the notes after the results.", "structure": {"cell": {"a": 12.916, "b": 4.41, "c": 7.367, "beta": 124.52}, "sites": [["Ba", "4i", 0.3701, 0, 0.0149], ["Ce", "4i", 0.1097, 0, 0.4107], ["O", "2a", 0, 0, 0], ["O", "4i", 0.1207, 0, 0.7401], ["O", "4i", 0.3446, 0, 0.63]], "relaxed_in": "r²SCAN+U (U = 1 eV on Ce)", "starting_structure": "a calculated one from the Alexandria database"}, "values": {"band_gap_eV": 2.14, "gap_type": "indirect", "least_direct_gap_eV": 2.18, "sizes_of_the_largest_moments_within_atomic_spheres_μB": {"Ce": 0.93}}, "ground_state": {"method": "r²SCAN+U", "program": "dft", "energy_above_hull_meV_per_atom": 35, "band_gap_eV": 0.67, "magnetic_order": "antiferromagnetic", "kind_of_order_is_decided_in_this_method": false}, "notes_on_the_results": {"notes": ["HSE06 was started in more than one way, since it can stay in whichever state of an open shell it begins with.", "The run that is given began from a filling of the orbitals that a search in PBEsol+U had found, with a U on the d or f orbitals in its semilocal first stage alone.", "It ends 15 meV per atom below the state that HSE06 reaches from r²SCAN+U's moments alone, on the same structure.", "The remaining notes are on the crystal's structure and ground state.", "The magnetic order is undecided, since the lowest states are too close to rank with confidence.", "The gap depends on the order: in r²SCAN+U and on the same k-points, another state, with a net moment of 2.0 μB per formula unit, has a gap that is 0.09 eV narrower."]}, "run_times": {"this_property": ["HSE06 single point with band energies, 2 runs (18 atoms, 30 k-points, bands at 7 k-points, spin-polarised): 12 to 23 min each on 16 vCPUs (Intel Xeon).", "PBEsol+U single point (18 atoms, 8 k-points, spin-polarised): 72 s on 4 vCPUs (Intel Xeon).", "PBEsol+U single point (18 atoms, 8 k-points, spin-polarised): 19 s on 16 vCPUs (Intel Xeon).", "PBEsol+U search for the lowest filling of the orbitals (18 atoms, 8 k-points, spin-polarised, light settings): 88 s on 4 vCPUs (Intel Xeon).", "Together these used 9.5 vCPU-hours."]}}